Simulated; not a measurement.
{"formula": "Li2O", "space_group": "Pnma", "property": "point defect", "of": {"defect": "S on O's site"}, "method": {"name": "HSE06 supercell at one k-point, with the atoms held where r²SCAN left them after a search in PBEsol, and corrected for its size", "program": "VASP 6.6.1, with our DFT code for the band gap and the permittivities, and pydefect 0.10.1 for the correction", "known_error": "This sort of defect wasn't checked systematically, but donors' levels deeper than 0.1 eV were 0.3 eV from measured ones on average, and anion vacancies' 0.5 eV; it binds localised holes less deeply than our study in r²SCAN, by up to 2 eV in the widest gaps."}, "notes": ["Charges from +4 to −2 were calculated, in a supercell of 96 atoms whose images lie 9.9 Å apart. There, at one mean-value k-point, away from Γ, VASP relaxed 24 defect structures with PBEsol, and then, with r²SCAN, the best at each charge that the defect held. A relaxation stops, often at its first step in the second functional, once it is predicted to gain under 4 meV more in the first or 8 meV in the second, and that gain is counted. One that runs out of steps may have up to 50 meV left. The size correction (after Kumagai and Oba) uses a static permittivity of 11.6 to 14.8 by axis.", "VASP then ran HSE06 on six of the defect's structures and on the perfect cell, with the atoms held. Those are the states that were stable in r²SCAN or might become so, and the hybrid hasn't tested any other charge. The valence-band top is the perfect cell's highest level, moved by r²SCAN's step from its k-point to the true top, and the gap of 7.5 eV is HSE06's by our DFT code.", "An electron that might trap itself beside it wasn't sought.", "The remaining notes are on the crystal's structure and ground state.", "The gap in r²SCAN is typically 20 to 30% too narrow, by our tests."], "caution": "Some of these results are doubtful; see the notes after them.", "structure": {"cell": {"a": 5.054, "b": 3.089, "c": 5.813}, "sites": [["Li", "4c", 0.011, 0.25, 0.159], ["Li", "4c", 0.141, 0.25, 0.5799], ["O", "4c", 0.2541, 0.25, 0.9005]], "relaxed_in": "r²SCAN", "starting_structure": "a calculated one from the Materials Cloud three-dimensional crystals database, as copied in the data set Massive Atomic Diversity"}, "values": {"stable_charges": null, "transition_levels": null}, "ground_state": {"method": "r²SCAN", "program": "our DFT code", "energy_above_hull_meV_per_atom": 89, "magnetic_order": "none"}, "notes_on_the_results": {"notes": ["Its levels in HSE06 aren't settled, since the study in r²SCAN, with self-interaction taken out, traps a hole on it, and the hybrid binds it less than that study does, and by under 0.6 eV if at all, on a structure from that study.", "Counting from the valence-band top, the study from r²SCAN's energies, in the same gap, has (+2/+1) unsettled at 0.15 eV; (+1/0) at 1.12 eV; (0/−1) at 7.12 eV; (−1/−2) at 7.31 eV. That study's energy at a charge of +1 isn't plain r²SCAN's, whose self-interaction tends to spread a carrier. The trapped hole's energy is taken from its orbital, as calculated in the same structure without that carrier.", "These further numbers aren't settled. By HSE06's own states, at +2, +1, 0, −1 and −2, the metastable (+1/0) lies 0.52 eV above the valence-band top, (+2/0) lies 0.69 eV above the valence-band top, (0/−1) lies 0.46 eV below the conduction-band bottom and (−1/−2) lies 0.45 eV below the conduction-band bottom.", "The remaining notes are on the crystal's structure and ground state.", "The crystal lies 89 meV per atom above another structure of this formula, a measured one (COD 4121514) in space group Fm-3m."]}, "run_times": {"this_property": ["Our DFT code, r²SCAN single point (12 atoms, 108 k-points): 5 s on 4 vCPUs (AMD EPYC).", "Our DFT code, HSE06 single point (12 atoms, 72 k-points): 8 s on 16 vCPUs (AMD EPYC).", "Our DFT code, r²SCAN single point with band energies (12 atoms, 250 k-points, bands at 4 k-points): 6 s on 4 vCPUs (AMD EPYC).", "Our DFT code, r²SCAN DFPT Γ-point phonons, permittivity and Born charges with their ground state (12 atoms, 108 k-points, further k-points of its own for the field's response): 8 s on 16 vCPUs (AMD EPYC).", "pydefect, finite-size charge corrections, 39 runs: 2 to 4 s each on 4 vCPUs, summing to 95 s.", "Its runs, timed or not, include those on the perfect crystal, and the semilocal search for the defect's structures."]}}